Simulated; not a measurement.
{"series": "Capture at the levels of W_Hf–O_i in Hf₀.₅Zr₀.₅O₂ in hafnia's polar orthorhombic form, with Hf and Zr in alternate (001) planes", "what_changes": "the charge", "about": "These values are gathered from the members' own records, and the series may have further members that aren't given here. A pair of members is compared in the methods that have both. The methods disagree on it if two put it in opposite orders, each by more than any stated margin, and it's otherwise too close to tell if one is within that margin. Signs are counted likewise. A percentage is null where the mean size is within the margin. Agreement between methods doesn't show that they're right.", "quantities": [{"quantity": "the level above the valence band, in eV", "methods_and_checks": ["DFT, in supercells of 120 to 224 sites, with the screened hybrid HSE06, r²SCAN with 1/ε∞ of exact exchange (DD-r²SCAN), the middle-range hybrid HISS and plain r²SCAN. Each has its own band edges and its own curves, along the line between the two charges' minima. A small v is a vacancy. HSE06's levels passed their lab check, missing 55 measured ones, mostly in Si, Ge and GaN, by 0.13 eV on average (10% of the gap), while HISS's and r²SCAN's failed it. HSE06's differences within a host missed by 0.14 eV, nearly their own mean size, its only three in oxides were about 0.4 eV too shallow, and no gate oxide or silicon nitride was checked."], "members": [{"member": "(+1/0)", "note": "+1 is never the stable charge.", "HSE06": 1.28, "DD-r²SCAN": 1.65, "HISS": 1.76, "r²SCAN": 0.58}, {"member": "(0/-1)", "HSE06": 3.45, "DD-r²SCAN": 3.72, "HISS": 3.83, "r²SCAN": 2.81}, {"member": "(-1/-2)", "HSE06": 3.98, "DD-r²SCAN": 4.27, "HISS": 4.45, "r²SCAN": 3.32}, {"member": "(-2/-3)", "note": "-3 is never the stable charge. Its own record has further notes.", "HSE06": 5.02, "DD-r²SCAN": 5.48, "HISS": 5.87, "r²SCAN": 4.14}], "agreement": {"margin": 0.03, "all methods": {"on_each_member's_sign": {"agree": 4, "disagree": 0}, "on_each_pair's_order": {"agree": 6, "disagree": 0}}, "DD-r²SCAN against HSE06": {"on_each_member's_sign": {"agree": 4, "disagree": 0}, "on_each_pair's_order": {"agree": 6, "disagree": 0}, "mean_difference": 0.348, "mean_absolute_difference_as_percent_of_the_mean_size": 10.1, "mean_absolute_difference_in_changes_between_members_as_percent_of_their_mean_size": 5.5}, "HISS against HSE06": {"on_each_member's_sign": {"agree": 4, "disagree": 0}, "on_each_pair's_order": {"agree": 6, "disagree": 0}, "mean_difference": 0.545, "mean_absolute_difference_as_percent_of_the_mean_size": 15.9, "mean_absolute_difference_in_changes_between_members_as_percent_of_their_mean_size": 12.1}, "r²SCAN against HSE06": {"on_each_member's_sign": {"agree": 4, "disagree": 0}, "on_each_pair's_order": {"agree": 6, "disagree": 0}, "mean_difference": -0.72, "mean_absolute_difference_as_percent_of_the_mean_size": 21.0, "mean_absolute_difference_in_changes_between_members_as_percent_of_their_mean_size": 6.5}}}, {"quantity": "the mean of the two charges' relaxation energies, in eV", "methods_and_checks": ["DFT, in supercells of 120 to 224 sites, with the screened hybrid HSE06, r²SCAN with 1/ε∞ of exact exchange (DD-r²SCAN), the middle-range hybrid HISS and plain r²SCAN. Each has its own band edges and its own curves, along the line between the two charges' minima. A small v is a vacancy. These missed their lab check: 20 in HSE06, mostly in GaN, were too large by 0.17 eV on average (53% of their mean), as an offset and not a factor, though changes within a host were good to 28%."], "members": [{"member": "(+1/0)", "note": "+1 is never the stable charge. r²SCAN's rests on an extended curve.", "HSE06": 1.59, "DD-r²SCAN": 1.65, "HISS": 1.78, "r²SCAN": 1.31}, {"member": "(0/-1)", "DD-r²SCAN": 1.04, "HISS": 1.1, "r²SCAN": 0.9}, {"member": "(-1/-2)", "HSE06": 1.11, "DD-r²SCAN": 1.15, "HISS": 1.19}, {"member": "(-2/-3)", "note": "-3 is never the stable charge. Its own record has further notes. HSE06's, DD-r²SCAN's and r²SCAN's rest on an extended curve.", "r²SCAN": 1.09}]}, {"quantity": "the classical barrier to capturing an electron, in eV, where the level is in the gap and the curves give one under 2.5", "methods_and_checks": ["DFT, in supercells of 120 to 224 sites, with the screened hybrid HSE06, r²SCAN with 1/ε∞ of exact exchange (DD-r²SCAN), the middle-range hybrid HISS and plain r²SCAN. Each has its own band edges and its own curves, along the line between the two charges' minima. A small v is a vacancy. These missed their lab check: half of 16 in HSE06 were 0.12 to 2.3 eV where the measured activation energy is under 0.09, so a high one doesn't show that the real capture is slow."], "members": [{"member": "(+1/0)", "note": "+1 is never the stable charge. HSE06's, DD-r²SCAN's, HISS's and r²SCAN's rest on an extended curve."}, {"member": "(0/-1)"}, {"member": "(-1/-2)", "note": "r²SCAN's rests on an extended curve.", "HSE06": 0.06, "r²SCAN": 0.0}, {"member": "(-2/-3)", "note": "-3 is never the stable charge. Its own record has further notes. HSE06's and DD-r²SCAN's rest on an extended curve.", "HSE06": 0.07, "DD-r²SCAN": 0.02, "HISS": 0.08}]}, {"quantity": "the classical barrier to capturing a hole, in eV, where the level is in the gap and the curves give one under 2.5", "methods_and_checks": ["DFT, in supercells of 120 to 224 sites, with the screened hybrid HSE06, r²SCAN with 1/ε∞ of exact exchange (DD-r²SCAN), the middle-range hybrid HISS and plain r²SCAN. Each has its own band edges and its own curves, along the line between the two charges' minima. A small v is a vacancy. These missed their lab check: half of 16 in HSE06 were 0.12 to 2.3 eV where the measured activation energy is under 0.09, so a high one doesn't show that the real capture is slow."], "members": [{"member": "(+1/0)", "note": "+1 is never the stable charge. DD-r²SCAN's, HISS's and r²SCAN's rest on an extended curve.", "HSE06": 0.01, "DD-r²SCAN": 0.01, "HISS": 0.0, "r²SCAN": 0.08}, {"member": "(0/-1)"}, {"member": "(-1/-2)", "note": "HSE06's is over 2.5. r²SCAN's rests on an extended curve."}, {"member": "(-2/-3)", "note": "-3 is never the stable charge. Its own record has further notes. HSE06's is over 2.5."}]}]}